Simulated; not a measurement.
{"series": "A metal's adatom takes a ligand from the terrace and desorbs (the element that it takes: Br; the atoms of that element that it already has: 3; its other ligands, which are O atoms: 0; the atoms of that element on the cell's terrace: 4)", "what_changes": "the metal and its face", "about": "These values are gathered from the members' own records, and the series may have further members that aren't given here. A pair of members is compared in the methods that have both. The methods disagree on it if two put it in opposite orders, each by more than any stated margin, and it's otherwise too close to tell if one is within that margin. Signs are counted likewise. A percentage is null where the mean size is within the margin. Agreement between methods doesn't show that they're right.", "quantities": [{"quantity": "the barrier to the ligand's uptake, from the lowest earlier minimum, in eV"}, {"quantity": "the reaction energy of the ligand's uptake, to the lowest adsorbed product found, in eV"}, {"quantity": "the desorption energy of the lowest adsorbed product found, in eV"}, {"quantity": "the reaction energy, to the product in the gas, in eV", "methods_and_checks": [{"for": ["Mo on Mo(110)", "Nb on Nb(110)", "Re on Re(0001)", "Ta on Ta(110)", "W on W(110)"], "about": "Plane-wave PAW DFT on slabs in the DFT code, with no zero-point terms. A learned potential proposed the structures, r²SCAN+rVV10 converged them, and any other method is a single point on those. This sort of step hasn't been checked against measurements. In a related check of 14 measured bonds of H, O, Cl and I atoms to metals, r²SCAN+rVV10 overbound by a mean 12% (28% in the four with a halogen), where RPBE erred by 5%. RPBE has no dispersion term, so can put a state that dispersion binds, as it does a large adsorbed molecule, far too high. The methods' agreement is therefore also counted without it."}, {"for": ["Ti on Ti(0001)"], "about": "Plane-wave PAW DFT on slabs in the DFT code, with no zero-point terms. A learned potential proposed the structures, r²SCAN+rVV10 converged them, and any other method is a single point on those. This sort of step hasn't been checked against measurements. In a related check of 14 measured bonds of H, O, Cl and I atoms to metals, r²SCAN+rVV10 overbound by a mean 12% (28% in the four with a halogen), where RPBE erred by 5%. The methods' agreement is therefore also counted without them."}], "agreement": {"margin": 0.03, "rev-vdW-DF2 against r²SCAN+rVV10": {"on_each_pair's_order": {"agree": 9, "disagree": 3, "too_close_to_tell": 3}, "mean_difference": -0.333, "mean_absolute_difference_as_percent_of_the_mean_size": 5.4}, "RPBE against r²SCAN+rVV10": {"on_each_pair's_order": {"agree": 9, "disagree": 5, "too_close_to_tell": 1}, "mean_difference": -2.7, "mean_absolute_difference_as_percent_of_the_mean_size": 43.8}}}]}